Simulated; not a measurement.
{"formula": "CsNiInF6", "space_group": "Imma", "property": "refractive index and optical absorption", "method": {"name": "r²SCAN+U by independent particles, moved to HSE06's gap, without excitons, local fields, phonons or spin–orbit coupling", "program": "dft", "known_error": "We have no test on magnets, and in our tests on 54 other crystals with direct gaps over 1.2 eV, it missed the refractive index measured below the gap by 3% on average."}, "notes": ["In a magnet one shift for all transitions is crude, and those within an ion's own shell, which colour many such crystals, are missing.", "Spin–orbit coupling, which is left out, may change the gap and this spectrum.", "The onsets share the error of HSE06's gap. In our tests on 44 magnetic insulators of 3d metals, HSE06 missed the measured gap, mostly an edge of absorption, by 0.7 eV on average, and was usually too wide.", "The remaining notes are on the crystal's structure and ground state.", "In our tests on five chlorides and bromides, the gap in r²SCAN with a U was up to 1.5 eV too narrow. We have tested no fluoride, whose gap may be several eV too narrow.", "r²SCAN+U can choose the wrong magnetic order, or give one to a crystal that really has none."], "structure": {"cell": {"a": 7.44, "b": 7.725, "c": 10.626}, "sites": [["Cs", "4e", 0, 0.25, 0.5953], ["Ni", "4c", 0.25, 0.25, 0.25], ["In", "4a", 0, 0, 0], ["F", "4e", 0, 0.25, 0.3087], ["F", "4e", 0, 0.25, 0.9192], ["F", "16j", 0.2053, 0.0623, 0.1214]], "relaxed_in": "r²SCAN+U (U = 2.4 eV on Ni)", "starting_structure": "a calculated one from the Alexandria database"}, "values": {"refractive_index_at_long_wavelengths": 1.49, "electronic_permittivity": 2.22, "refractive_index_at_589_nm": 1.5, "refractive_index_at_589_nm_by_polarisation": {"along a": 1.51, "along b": 1.49, "along c": 1.5}, "birefringence_at_long_wavelengths": 0.017, "birefringence_at_589_nm": 0.018, "abbe_number": 67, "onset_of_direct_absorption_at_1_per_μm_eV": 5.73, "onset_above_band_gap_eV": 0.9, "onset_of_direct_absorption_at_10_per_μm_eV": 7.55, "direct_absorption_at_589_nm_per_μm": 0, "efficiency_of_an_ideal_solar_cell_0.5_μm_thick_by_direct_absorption_percent": 0.0}, "ground_state": {"method": "r²SCAN+U", "program": "dft", "energy_above_hull_meV_per_atom": 0, "magnetic_order": "antiferromagnetic"}, "notes_on_the_results": {"notes": ["Every transition is moved up by 0.95 eV, which makes the least direct gap 4.82 eV, as in HSE06. That is also its band gap.", "The transition across r²SCAN+U's least direct gap, at Γ, is forbidden or nearly so: its Kane energy 2|p|²/m is under 0.01 eV. The first transition at that point whose mean Kane energy is 1 eV or more lies 2.38 eV higher.", "Direct absorption that is under 1 per μm, but can still matter in a thick piece, begins at the least direct gap of 4.82 eV.", "Some polarisation reaches 1 per μm at 5.65 eV, and at 5.89 eV all of them do, a spread of 0.24 eV. By axis, it is first reached at 5.89 eV along a, 5.84 eV along b and 5.65 eV along c.", "Up to 12 eV, the mean ε₂, smoothed by 0.1 eV, has peaks of 0.99 at 8.4 eV and 1.1 at 10.4 eV."]}, "run_times": {"this_property": ["HSE06 single point with band energies (18 atoms, 16 k-points, bands at 2 k-points, spin-polarised): 19 s on 16 vCPUs (AMD EPYC).", "r²SCAN+U single point with independent-particle optics (18 atoms, 5×5×5 k-mesh, 154 bands, k·p interpolation between the k-points, spin-polarised): 64 s on 16 vCPUs (AMD EPYC).", "r²SCAN+U single point with independent-particle optics (18 atoms, 5×5×5 k-mesh, 1 k-point for the optics, 44 empty bands, spin-polarised): 40 s on 16 vCPUs (AMD EPYC).", "Together these used 33 vCPU-minutes."]}}